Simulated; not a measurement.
{"material": "amorphous Ni₆₃B₃₇", "nominal_atomic_percent": {"B": 37.0, "Ni": 63.0}, "how_its_cells_were_made": "The learned potential PET-MAD-S 1.6 cooled 6 melts of about 100 atoms (starting temperature 2200 to 2500 K) at 61 to 68 K/ps, with its pressure corrected to DFT's, to 45% of their starting temperature, and then to 300 K in a few ps. VASP, in r²SCAN at one k-point, without spin, then relaxed each glass's atoms and volume at 0 K. So fast a quench leaves more disorder than a real glass has, and the composition may really crystallise or unmix.", "cells": 6, "density": {"method": "The volume that VASP's r²SCAN gave after the learned potential's quench.", "known_error": "Against 31 measured amorphous metals it was 3% high on average, and its root-mean-square error in a change was 9%.", "g_per_cm3": 7.74}, "resistivity": {"method": "Calculated by the Kubo–Greenwood formula, in r²SCAN without spin, by our plane-wave PAW DFT code, at 500 eV on a shifted 3×3×3 mesh. The formula's delta function is broadened to a half-width of 0.1 eV at 1/e of its height. The cells' conductivities are averaged over the axes and then over the cells. The structure is VASP's relaxed one, with no thermal motion, so the temperature enters only by the Fermi function. Spin–orbit coupling, localisation beyond the cell, and a real sample's impurities, voids and surfaces are left out.", "known_error": "It narrowly missed our bar on 93 measured amorphous metals with under 40% of Mn, Fe and Co. It was about 10% low on average, and the root-mean-square error of the logarithm was 26% (32% among films), against 53% for one constant. By a split made afterwards, the 71 that are based on transition metals give 21% against 28%, with 83% of clearly different pairs in the right order, where our bar is 85%. All ten that measure over 300 µΩ cm came out at 0.4 to 0.7 of that. Only one of the 93 held nitrogen, and none was a boride or phosphide of an early transition metal.", "numerical_tests": "In tests on other cells, a 4×4×4 mesh moved seven resistivities by −2 to +7%. In PBEsol, 200 atoms moved three glasses' by about 1%, and raised a better conductor's by 19%. Our own sum on VASP's matrix elements agreed within 3% in three cells, in r²SCAN and PBEsol.", "cautions": ["Some of these results are doubtful; see the notes after them."], "at_300_k_microohm_cm": 150.0, "its_standard_error_over_the_cells": 6.0, "by_cell_microohm_cm": {"1": 131.0, "2": 149.0, "3": 152.0, "4": 142.0, "5": 165.0, "6": 168.0}, "at_other_broadenings_microohm_cm": {"0.05 eV": 165.0, "0.2 eV": 147.0, "0.4 eV": 150.0}, "notes_on_the_results": {"cautions": ["In cell 1, the program found no broadening at which the conductivity is level at 300 K.", "Among the checked alloys that were calculated at 100 to 200 µΩ cm, one constant did as well as this method (22%), so a small difference from another such alloy may not be real."]}}, "thermal_conductivity": {"method": "The electrons' part is from the same Kubo–Greenwood sums, in r²SCAN without spin, by our plane-wave PAW DFT code. The vibrations' part is by the harmonic theory of Allen and Feldman, in r²SCAN without spin, by our plane-wave PAW DFT code. That relaxed the atoms of cells 1 and 2 again, and found the force constants by perturbation theory, at 500 eV and Γ with the levels smeared by 0.2 eV. They were interpolated to 4×4×4 wavevectors, and the theory's delta function was given a standard deviation of 0.86 to 0.89 meV. The structure is frozen at every temperature. Anharmonicity and the long free paths of sound waves are left out.", "known_error": "It failed our check on 17 totals from laboratories, with a root-mean-square error of the logarithm of 44%, against 42% for a guess from one resistivity for all. Without one paper's three Fe–Sn films, whose values are indirect, those are 27 and 39%. By a split made afterwards, the seven non-magnetic ones, all bulk glasses of Zr or Pd, give 9 and 15%, but are too few to judge by. The electrons' part has the resistivity's error. In five non-magnetic glasses the vibrations' part was 0.4 to 0.8 of what the measured total leaves after the Wiedemann–Franz law. Only room temperature was compared.", "total_at_300_k_w_per_m_k": 5.75, "electrons_part_at_300_k_w_per_m_k": 4.89, "their_lorenz_number_v2_per_k2": 2.45e-08, "vibrations_part_at_300_k_w_per_m_k": 0.86, "total_by_temperature_w_per_m_k": {"100 K": 2.19, "150 K": 3.15, "200 K": 4.04, "250 K": 4.9, "300 K": 5.75, "400 K": 7.45, "500 K": 9.16, "600 K": 10.9}}, "thermopower": {"method": "The same Kubo–Greenwood sums, in r²SCAN without spin, by our plane-wave PAW DFT code.", "known_error": "It isn't converged in the mesh or the broadening, and halving or doubling that flipped its sign in about a third of 270 alloys. In three papers' nine glasses, eight of them based on Ca or Ga, its sign was right, and its root-mean-square error was 4 µV/K, against 6 for guessing zero. It didn't follow their changes with composition.", "at_300_k_microvolt_per_k": 2.8, "its_standard_error_over_the_cells": 2.0, "at_other_broadenings_microvolt_per_k": {"0.05 eV": 2.9, "0.2 eV": 2.0}}, "density_of_states": {"method": "Our sums over the same levels, in r²SCAN without spin, by our plane-wave PAW DFT code, each broadened by exp(−x²/s²) with s = 0.15 eV, and counting both spins.", "known_error": "It wasn't checked against measurements. A measured Sommerfeld coefficient is larger than the bare one, by the electrons' coupling to vibrations and spins.", "at_the_fermi_level_per_ev_and_atom": 0.43, "bare_sommerfeld_coefficient_mj_per_k2_and_mole_of_atoms": 1.0, "by_depth_below_the_fermi_level_per_ev_and_atom": {"0.5 eV": 0.77, "1 eV": 1.61, "1.5 eV": 1.7, "2 eV": 1.42, "2.5 eV": 1.29, "3 eV": 1.33, "3.5 eV": 1.24, "4 eV": 0.91, "4.5 eV": 0.88, "5 eV": 0.61, "5.5 eV": 0.42, "6 eV": 0.34, "6.5 eV": 0.3, "7 eV": 0.25, "7.5 eV": 0.15, "8 eV": 0.16}}, "thermodynamics": {"method": "Our harmonic sums over the modes of cells 1 and 2, in r²SCAN without spin, by our plane-wave PAW DFT code, at constant volume and with no part for electrons or spins.", "known_error": "They weren't checked against measurements. They leave out anharmonicity, expansion, the glass transition and the configurational entropy.", "heat_capacity_j_per_g_k": {"100 K": 0.223, "150 K": 0.331, "200 K": 0.405, "250 K": 0.456, "300 K": 0.492, "400 K": 0.535, "500 K": 0.559, "600 K": 0.573}, "vibrational_entropy_at_300_k_j_per_k_and_mole_of_atoms": 21.9, "zero_point_energy_mev_per_atom": 58.7}, "run_times": ["r²SCAN ground state and Kubo–Greenwood sums in our DFT code, 6 runs (98 to 102 atoms): 105 to 144 s each on 16 vCPUs (AMD EPYC).", "r²SCAN relaxation, perturbation theory and Allen–Feldman sums in our DFT code, 2 runs (98 to 102 atoms): 439 to 465 s each on 16 vCPUs (AMD EPYC)."]}